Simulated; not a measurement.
{"formula": "Sc3AsS", "space_group": "Pnma", "property": "orbital make-up of the electronic states", "method": {"name": "r²SCAN, with Löwdin's projections of the states", "program": "our DFT code", "known_error": "In our tests on 61 crystals, our DFT code and VASP agreed within 0.05 eV on a centre and 1 point on a share nine times in ten, but another choice of orbitals often changes a share by 10 to 60% of itself, and typically moves a centre by 0.1 eV, or by 0.3 for an early metal's d and 0.7 for a metal's p."}, "notes": ["Our DFT code projects the states on free atoms' orbitals, made orthogonal by Löwdin's method, and our own script averages over energy, so counts and shares are approximate.", "A shell's centre is the mean energy of the middle 80% of its filled states, over all its element's atoms, and its marks are the means around their 10% and 90% points. Its count includes its share of the bonds, so a formally empty shell has one too.", "Energies are from the Fermi level, and states are counted down to −17 eV. A shell may have gaps between its marks, so its centre is a mean and needn't be a level. Weight in a distant band can pull a mark far out, and the centre too.", "Densities of states are of both spins, and are converged to about 5%, except beside narrow peaks and in dips. Those at the Fermi level are averaged over about 0.1 eV, so beside a steep edge they take in its tail.", "The rest of the states lies in shells that aren't named, such as most elements' outer s, or in no orbital, as between the atoms. Most metals' empty p shells aren't projected on, so their neighbours' counts and shares take in part of that weight.", "The d shell of Sc is wide enough to take in part of the neighbours' states, so its weight in the filled states and at the Fermi level can be too high."], "caution": "The crystal's structure or ground state is in some doubt; see the notes after the results.", "values": {"filled_shells": {"Sc 3d": {"electrons_per_atom": 2.0, "centre_eV": -2.15, "lower_mark_eV": -7.2, "upper_mark_eV": -0.2}, "As 4s": {"electrons_per_atom": 1.5, "centre_eV": -11.69, "lower_mark_eV": -12.2, "upper_mark_eV": -10.7}, "As 4p": {"electrons_per_atom": 4.1, "centre_eV": -3.61, "lower_mark_eV": -5.2, "upper_mark_eV": -2.6}, "S 3p": {"electrons_per_atom": 4.7, "centre_eV": -5.54, "lower_mark_eV": -6.3, "upper_mark_eV": -4.3}}, "states_at_the_fermi_level_per_eV_per_atom": 0.62, "mean_states_per_eV_per_atom_in_ranges_from_the_fermi_level": {"−1.5 to 0 eV": 0.53, "−0.3 to 0 eV": 0.6, "0 to 0.3 eV": 0.71, "0 to 1.5 eV": 0.78}, "shares_at_the_fermi_level_percent": {"Sc 3d": 87, "S 3p": 2, "As 4p": 2, "the rest": 9}, "states_at_the_fermi_level_per_eV_per_atom_of_its_element": {"Sc 3d": 0.9, "As 4s": 0.004, "As 4p": 0.052, "S 3p": 0.053}}, "structure": {"cell": {"a": 7.128, "b": 3.784, "c": 14.22}, "sites": [["Sc", "4c", -0.0023, 0.25, 0.0992], ["Sc", "4c", 0.1406, 0.25, 0.5639], ["Sc", "4c", 0.3399, 0.25, 0.7766], ["As", "4c", 0.3796, 0.25, 0.2047], ["S", "4c", 0.2526, 0.25, 0.9526]], "relaxed_in": "r²SCAN", "starting_structure": "a calculated one from the Alexandria database"}, "ground_state": {"method": "r²SCAN", "program": "our DFT code", "energy_above_hull_meV_per_atom": 31, "magnetic_order": "antiferromagnetic", "kind_of_order_is_decided_in_this_method": false}, "notes_on_the_results": {"notes": ["Within 1.5 eV of the Fermi level the density of states, per eV and atom and averaged over about 0.1 eV, is highest (0.96) at +0.95 eV. Unaveraged, it is under 0.002, as in a gap or a very light band, from about −1.83 to −1.43 eV.", "The remaining notes are on the crystal's structure and ground state.", "The magnetic order is undecided, since the lowest states are too close to rank with confidence. DFT often gives a metal weak moments that the real one lacks, so this one's may not be real."]}, "run_times": {"this_property": ["Our DFT code, r²SCAN single point with density of states (20 atoms, 135 k-points, 765-point k-mesh for the density of states, spin-polarised): 3.1 min on 16 vCPUs (AMD EPYC)."]}}